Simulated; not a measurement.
{"formula": "Au2NbAl", "space_group": "P4/mmm", "property": "relaxed structure and formation energy", "method": {"name": "r²SCAN", "program": "our DFT code", "known_error": "On alloys and other crystals with few anions or none in our tests, it missed measured formation enthalpies by 0.05 eV per atom and volumes by 1.5% on average. Its competing phases and elements may have used any of our builds. Put on one zero, their energies agreed within 0.13 meV per atom in nine of ten, but about one magnetic run in fifty ended in another state."}, "notes": ["A learned potential took the relaxation's first steps, and DFT finished it. No distortion of lower symmetry was looked for, except any that an order of spins or orbitals brings, so the crystal may be unstable against one.", "The values with spin–orbit coupling rest on a further run, with no atom moved. All the others leave it out. In our tests on six compounds, our DFT code and VASP differed by 0.01 eV per atom on average in the coupling's effect on the formation energy.", "The hull is built from a list of measured and predicted phases of these elements, in the same method. Most of those were relaxed by a learned potential and then loosely by DFT, which in a few left the potential's cell as it was.", "In our tests the cohesive energies of 22 transition metals missed by 0.4 eV per atom on average, and a compound carries its elements' errors in proportion.", "The states at the Fermi level are averaged over about 0.1 eV.", "The formation energy is relative to fcc Au, bcc Nb and fcc Al.", "Our list of phases has no other structure of this formula, so none was compared."], "values": {"formation_energy_eV_per_atom": -0.263, "energy_above_hull_meV_per_atom": 63, "cohesive_energy_eV_per_atom": 4.48, "band_gap_eV": 0.0, "states_at_fermi_level_per_eV_per_atom": 0.5, "unenhanced_sommerfeld_coefficient_mJ_per_K2_per_mol_of_atoms": 1.19, "density_g_per_cm3": 12.79, "volume_Å3_per_atom": 16.67, "magnetic_order": "none", "formation_energy_with_spin_orbit_eV_per_atom": -0.292, "band_gap_with_spin_orbit_eV": 0.0, "states_at_fermi_level_with_spin_orbit_per_eV_per_atom": 0.51, "dimensions_of_bonding": 3, "is_polar": false, "nearest_neighbours_Å": {"Au–Al": 2.71, "Au–Nb": 2.92}, "neighbours": {"Au": "4 Al at 2.71 Å, 4 Nb at 2.92 Å and 4 Au at 3.01 Å", "Nb": "8 Au at 2.92 Å and 4 Nb at 3.01 Å [cuboctahedron]", "Al": "8 Au at 2.71 Å and 4 Al at 3.01 Å [distorted cuboctahedron]"}, "shortest_distances_of_other_pairs_Å": {"Nb–Al": 3.68}, "lowest_mixture_of_other_formulas": [{"formula": "NbAu2", "space_group": "P6/mmm", "share_of_atoms": 0.432, "formation_energy_eV_per_atom": -0.168, "structure_is_from": "the Materials Project"}, {"formula": "Nb2AuAl3", "space_group": "P6_3/mmc", "share_of_atoms": 0.318, "formation_energy_eV_per_atom": -0.522, "structure_is_from": "OQMD"}, {"formula": "Au7Al4", "space_group": "P2_1/m", "share_of_atoms": 0.25, "formation_energy_eV_per_atom": -0.349, "structure_is_from": "our own calculations"}], "energy_above_that_mixture_meV_per_atom": 63}, "structure": {"cell": {"a": 3.008, "c": 7.368}, "sites": [["Au", "2g", 0, 0, 0.2716], ["Nb", "1c", 0.5, 0.5, 0], ["Al", "1d", 0.5, 0.5, 0.5]], "relaxed_in": "r²SCAN", "before_relaxation": {"source": "a calculated one from the Alexandria database", "space_group": "P4/mmm", "cell": {"a": 3.036, "c": 7.413}, "sites": [["Au", "2g", 0, 0, 0.271], ["Nb", "1c", 0.5, 0.5, 0], ["Al", "1d", 0.5, 0.5, 0.5]]}}, "notes_on_the_results": {"notes": ["No lower state came from starting with parallel or opposed spins."]}, "run_times": {"relaxation_and_ground_state": ["The learned potential PET-MAD, first guess at the structure, which DFT may not use (4 atoms): 8 s on 4 vCPUs (AMD EPYC).", "Our DFT code, r²SCAN single point, 10 runs: from 5 s (4 atoms, 486 k-points, light settings) to 18 s (8 atoms, 256 k-points, spin-polarised, light settings) on 4 vCPUs (AMD EPYC), summing to 96 s.", "Our DFT code, r²SCAN relaxation (4 atoms, 576 k-points, 5 steps): 10 s on 4 vCPUs (AMD EPYC).", "Our DFT code, r²SCAN relaxation (4 atoms, 3,072 k-points, 5 steps): 11 s on 16 vCPUs (AMD EPYC).", "Our DFT code, r²SCAN single point with band energies (4 atoms, 648 k-points, bands at 286 k-points): 12 s on 4 vCPUs (AMD EPYC).", "Our DFT code, r²SCAN single point with density of states (4 atoms, 2,000 k-points): 13 s on 4 vCPUs (AMD EPYC).", "Our DFT code, r²SCAN+SOC single point with density of states (4 atoms, 2,000 k-points): 14 s on 16 vCPUs (AMD EPYC).", "Together these used 16 vCPU-minutes."]}}